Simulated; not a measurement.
{"formula": "V3CoNi2", "space_group": "P4/mmm", "property": "plasma frequency and Fermi velocity", "method": {"name": "r²SCAN", "program": "The DFT code and BoltzTraP2 26.3.1", "known_error": "In our tests on 28 metals, its plasma frequencies missed the measured ones by 13% in the median and were mostly too high, most of all in the magnets Fe and FeSn, at 1.7 and 2.6 times the measured."}, "notes": ["BoltzTraP2 interpolated the bands from 2299 irreducible k-points. The sums over the Fermi surface are at 300 K, without spin–orbit coupling. The plasma frequency is Drude's, unscreened. All electrons are taken to have one mean free path λ, which isn't calculated. Correlations that make electrons heavier are left out.", "These are the figures of the magnetic order that is given, and can change much with that order.", "The remaining notes are on the crystal's structure and ground state.", "r²SCAN puts the magnetic metals Cr, Fe and Co too low in energy beside many of their compounds, so one that has been made can seem unstable, most of all where that element is among its competing phases.", "r²SCAN can give a metal moments that are too large, or that the real one lacks, and can choose the wrong order."], "values": {"plasma_frequency_eV": 4.93, "rms_fermi_velocity_1e5_m_per_s": 3.38, "resistivity_times_mean_free_path_1e-16_ohm_m2": 7.48, "lowest_plasma_frequency_eV": 3.5, "highest_plasma_frequency_eV": 5.51, "resistivity_times_mean_free_path_along_best_axis_1e-16_ohm_m2": 5.98, "resistivity_times_mean_free_path_along_worst_axis_1e-16_ohm_m2": 15.1}, "structure": {"cell": {"a": 2.527, "c": 10.897}, "sites": [["V", "1a", 0, 0, 0], ["V", "2g", 0, 0, 0.3388], ["Co", "1d", 0.5, 0.5, 0.5], ["Ni", "2h", 0.5, 0.5, 0.168]], "relaxed_in": "r²SCAN", "starting_structure": "a calculated one from the Alexandria database"}, "ground_state": {"method": "r²SCAN", "program": "dft", "energy_above_hull_meV_per_atom": 59, "magnetic_order": "antiferromagnetic"}, "notes_on_the_results": {"notes": ["The plasma frequency is 5.51 eV in the ab plane and 3.50 along c, with a root mean square of 4.93. On their own k-mesh, these sums have 0.94 states per eV and atom at the Fermi level.", "The resistivity times λ is 5.98 × 10⁻¹⁶ Ω m² in the ab plane and 15.1 along c, with a harmonic mean of 7.48."]}, "run_times": {"this_property": ["r²SCAN single point with band energies, 16 runs (12 atoms, 675 k-points, spin-polarised): from 35 s (bands at 72 k-points) to 70 s (bands at 334 k-points) on 16 vCPUs (Intel Xeon), summing to 15 min.", "BoltzTraP2, band interpolation and Boltzmann transport, 5 runs (12 atoms, 26 bands): from 7 s (72 irreducible k-points) to 47 s (2,299 irreducible k-points) on 4 vCPUs, summing to 91 s.", "Together these used 4.0 vCPU-hours."]}}